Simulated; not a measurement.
{"formula": "CH4N3Rb", "space_group": "Pnma", "property": "large polarons", "method": {"name": "r²SCAN+rVV10, by Fröhlich's model and Feynman's solution of it, from the band masses, the Born charges and the vibrations at Γ, with the response to a field in r²SCAN", "program": "dft", "known_error": "In our tests on six simple semiconductors and halides, the electrons' coupling lay within 20% of the value that follows from measurements in five (listed by Devreese, arXiv:cond-mat/0004497) and was half of it in CuCl (whose measured phonon we took from memory), and holes, edges of d or f bands and compounds of Pb, Bi or Po weren't tested."}, "notes": ["Masses are in electron masses, at the polar phonons' energy from each band edge, and α is the Fröhlich coupling. The model leaves out short-range forces, which can trap a carrier whatever its α.", "Here k is in the reciprocal vectors of the cell that is given.", "The remaining notes are on the crystal's structure and ground state.", "The gap in r²SCAN+rVV10 is typically 20 to 30% too narrow, by our tests."], "caution": "Some of these results are doubtful; see the notes after them.", "values": {"electron_frohlich_coupling": null, "electron_polaron_binding_meV": null, "electron_polaron_mass_m_e": null, "hole_frohlich_coupling": 7.29, "hole_polaron_binding_meV": null, "hole_polaron_mass_m_e": null, "mean_longitudinal_polar_phonon_meV": 32}, "structure": {"cell": {"a": 6.871, "b": 6.976, "c": 7.408}, "sites": [["Rb", "4c", 0.0261, 0.25, 0.074], ["C", "4c", 0.1424, 0.25, 0.6275], ["N", "4c", 0.0198, 0.25, 0.48], ["N", "8d", 0.1969, 0.0765, 0.6861], ["H", "8d", 0.0476, 0.6262, 0.56], ["H", "8d", 0.2031, 0.593, 0.2866]], "relaxed_in": "r²SCAN+rVV10", "starting_structure": "a measured one from the Crystallography Open Database"}, "ground_state": {"method": "r²SCAN+rVV10", "program": "dft", "energy_above_hull_meV_per_atom": 0, "magnetic_order": "none"}, "notes_on_the_results": {"notes": ["ε∞ is 2.87 and ε₀ is 6.77, and 1/ε∞ − 1/ε₀, as a mean over directions, is 0.201. The longitudinal polar modes that screen most lie between 11 and 149 meV. One mean stands for them only roughly.", "Electrons, at Γ: the conductivity mass is 1.1, and α uses ⟨√m⟩² = 1.4. Summed over the polar modes, α is 5.60, and with a mean phonon of 32 meV the length √(ħ/2mω) is 9.4 Å. The polaron is bound by 196 meV, and its mass is 13. With the band's anisotropy, the coupling is taken to add to the polaron's mass as α = 6.77 would in a round band. By direction and band, the masses run from about 0.53 to 3.4 or more, so one mass stands for them only roughly. The polaron's binding and mass are unsure, since so strongly coupled a carrier may well trap itself and hop, which a large polaron's model doesn't describe. None of these numbers for the electrons counts as a value, since in r²SCAN+rVV10 another valley at a point near k = (0.46, 0, 0.46), or a flat stretch of the band, lies within 0.05 eV of their edge, and the model leaves that out.", "Holes, at Γ: the conductivity mass is 2.3, and α uses ⟨√m⟩² = 2.5. Summed over the polar modes, α is 7.29, and with a mean phonon of 33 meV the length √(ħ/2mω) is 6.8 Å. The polaron is bound by 278 meV, and its mass is 110. With the band's anisotropy, the coupling is taken to add to the polaron's mass as α = 8.64 would in a round band. By direction and band, the masses run from about 1.3 to 6.2 or more, so one mass stands for them only roughly. The polaron's binding and mass count as no value, since so strongly coupled a carrier may well trap itself and hop, which a large polaron's model doesn't describe."]}, "run_times": {"this_property": ["r²SCAN+rVV10 finite-difference Γ-point phonons with their ground state (36 atoms, 36 k-points): 1.8 min on 16 vCPUs (AMD EPYC).", "r²SCAN DFPT permittivity and Born charges with their ground state (36 atoms, 36 k-points, further k-points of its own for the field's response): 14 s on 16 vCPUs (AMD EPYC).", "r²SCAN+rVV10 single point with band energies, 4 runs (36 atoms, 36 k-points): from 6 s (bands at 4 k-points) to 9 s (bands at 56 k-points) on 16 vCPUs (AMD EPYC), summing to 28 s.", "Together these used 41 vCPU-minutes."]}}